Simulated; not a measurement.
{"formula": "Pb3Bi(PO4)3", "space_group": "Cc", "property": "relaxed structure and ground state", "method": {"name": "rev-vdW-DF2", "program": "VASP 6.6.1", "in_general": "The crystal is relaxed with density functional theory in VASP, a plane-wave PAW code, using rev-vdW-DF2, a nonlocal van der Waals functional, with spin. DFT starts from a learned potential's guess (PET-MAD or PET-OMat) where that lies near the starting structure, and from the starting structure too where the guess goes far. A few collinear magnetic orders are tried wherever a moment survives, and the relaxation keeps the starting symmetry unless such an order lowers it. All this is at 0 K, for perfectly ordered crystals, without zero-point energy, spin–orbit coupling or a Hubbard U. VASP gives the energies, forces and stresses, and our own optimiser moves the atoms and the cell, with the stress corrected for the finite cutoff.", "caveats": ["Spin–orbit coupling, which is left out, may narrow this gap. In our tests on 266 insulators with bismuth, pooled over methods from PBE and r²SCAN to hybrids and G₀W₀, it took 0.45 eV off the gap in the median, and up to 1.7.", "The real crystal is cubic, with Pb and Bi mixed on one site. This is an ordered model of it."]}, "structure": {"cell": {"a": 10.44, "b": 14.731, "c": 9.033, "beta": 125.21}, "sites": [["Pb", "4a", 0, 0.0037, 0], ["Pb", "4a", 0.0781, 0.4306, 0.8662], ["Pb", "4a", 0.115, 0.2513, 0.2175], ["Bi", "4a", 0.3309, 0.1698, 0.8588], ["P", "4a", 0.2512, 0.3688, 0.6131], ["P", "4a", 0.3144, 0.0615, 0.4875], ["P", "4a", 0.4494, 0.3112, 0.2333], ["O", "4a", 0.0468, 0.1308, 0.6856], ["O", "4a", 0.0804, 0.3423, 0.4508], ["O", "4a", 0.1537, 0.0744, 0.3052], ["O", "4a", 0.2556, 0.3995, 0.7796], ["O", "4a", 0.2771, 0.3439, 0.1262], ["O", "4a", 0.2921, 0.0697, 0.6445], ["O", "4a", 0.3051, 0.446, 0.545], ["O", "4a", 0.3538, 0.2819, 0.6627], ["O", "4a", 0.3806, 0.0366, 0.0061], ["O", "4a", 0.436, 0.1302, 0.51], ["O", "4a", 0.4546, 0.2102, 0.1845], ["O", "4a", 0.5264, 0.3221, 0.439]], "relaxed_in": "rev-vdW-DF2", "starting_structure": "a calculated one from the Materials Project", "before_relaxation": {"space_group": "Cc", "cell": {"a": 10.587, "b": 14.959, "c": 9.133, "beta": 125.32}, "sites": [["Pb", "4a", 0, 0.0028, 0], ["Pb", "4a", 0.0849, 0.427, 0.8633], ["Pb", "4a", 0.1113, 0.2498, 0.2033], ["Bi", "4a", 0.339, 0.1659, 0.8565], ["P", "4a", 0.2539, 0.3718, 0.611], ["P", "4a", 0.3186, 0.0629, 0.4808], ["P", "4a", 0.4476, 0.31, 0.2259], ["O", "4a", 0.0512, 0.1249, 0.7032], ["O", "4a", 0.0855, 0.3457, 0.4472], ["O", "4a", 0.168, 0.0782, 0.293], ["O", "4a", 0.2547, 0.4061, 0.771], ["O", "4a", 0.2728, 0.3321, 0.095], ["O", "4a", 0.2838, 0.076, 0.6251], ["O", "4a", 0.3099, 0.4476, 0.5456], ["O", "4a", 0.3568, 0.2863, 0.668], ["O", "4a", 0.3775, 0.0361, 0.0036], ["O", "4a", 0.448, 0.1262, 0.515], ["O", "4a", 0.4724, 0.2127, 0.1838], ["O", "4a", 0.4931, 0.3193, 0.42]]}}, "values": {"volume_Å3_per_atom": 14.93, "density_g_per_cm3": 6.53, "formation_energy_eV_per_atom": -2.0, "band_gap_eV": 3.71, "least_direct_gap_eV": 3.76, "magnetic_order": "none"}, "notes_on_the_results": {"notes": ["Relaxed Pb₃Bi(PO₄)₃: space group Cc, 38 atoms in the primitive cell, 14.93 Å³ per atom, 6.53 g/cm³", "Neighbours: Pb1, Pb2 and Pb3 have 6 O at 2.38 to 2.75 Å [more O from 3.20 Å]. Bi has 6 O at 2.24 to 2.53 Å. P1, P2 and P3 have 4 O at 1.54 to 1.57 Å. O1, O2 and O9 have 1 P at 1.57 Å, 1 Pb at 2.46 to 2.71 Å and 1 Bi at 2.24 to 2.49 Å. O3, O4, O5, O7 and O10 have 1 P at 1.54 to 1.55 Å and 2 Pb at 2.41 to 2.69 Å. O6, O8 and O11 have 1 P at 1.56 to 1.57 Å, 1 Bi at 2.28 to 2.53 Å and 1 Pb at 2.49 to 2.75 Å. O12 has 1 P at 1.55 Å and 2 Pb at 2.38 and 2.67 Å. The shortest Pb–Pb distance is 3.97 Å.", "Formation energy: −2.000 eV per atom, from fcc Pb (space group Fm-3m), rhombohedral Bi (space group R-3m), black P (space group Cmce; measured enthalpies usually start from red P or else from white P, which lies higher) and O₂ molecules.", "Magnetism: no moments survive from a start with parallel spins.", "Band gap (rev-vdW-DF2): 3.71 eV, indirect, from the zone-boundary point k = (1, 0, −0.5) to a point near k = (0.08, 0.48, 0.18). The least direct gap is 3.76 eV, at a point near k = (0.05, 1, −0.44). Spin–orbit coupling, which is left out, may narrow this gap. In our tests on 266 insulators with bismuth, pooled over methods from PBE and r²SCAN to hybrids and G₀W₀, it took 0.45 eV off the gap in the median, and up to 1.7. Here k is in the reciprocal axes of the conventional cell."]}, "run_times": {"this_calculation": ["The learned potential PET-MAD, first guess at the structure, which DFT may not use (38 atoms): 12 s on 4 vCPUs (Intel Xeon).", "VASP, rev-vdW-DF2 single point, 2 runs (38 atoms): 4.0 min (2×2×2 k-mesh, spin-polarised, light settings) and 6.1 min (36 k-points) on 32 vCPUs (AMD EPYC).", "The learned potential PET-OMat, finite-difference Hessian to precondition DFT's relaxation (38 atoms): 15 s on 4 vCPUs (Intel Xeon).", "VASP, rev-vdW-DF2 relaxation (38 atoms, 2×2×2 k-mesh, 9 steps): 25 min on 32 vCPUs (AMD EPYC).", "VASP, rev-vdW-DF2 single point with band energies (38 atoms, 3×3×3 k-mesh, bands at 133 k-points): 29 min on 32 vCPUs (AMD EPYC).", "Together these used 34 vCPU-hours."]}}